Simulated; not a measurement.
{"formula": "Sc2Ti4Ge3N3", "space_group": "C2/c", "property": "Bader charges", "method": {"name": "r²SCAN, with Bader's analysis of the density", "program": "our DFT code", "known_error": "In our tests on over 100 crystals, our DFT code's and VASP's mean charges of an element differed by 0.01 e in the median, and by about 0.3 e at most, in perchlorates, where our DFT code's match a calculation with all the electrons."}, "notes": ["A Bader charge is not an oxidation state: in a salt it's usually smaller, and in an alloy it also counts how the atoms share the space.", "Our own script averages the atoms' charges, and gives any maximum of the density on a bond between two like atoms of a non-metal or metalloid to those atoms.", "Electrons between the atoms, as in an electride, count as an atom's unless the density has a maximum there."], "values": {"mean_charges_e": {"Sc": 1.6, "Ti": 1.5, "Ge": -1.14, "N": -1.93}, "mean_basin_volumes_Å3": {"Sc": 10.0, "Ti": 9.6, "Ge": 22.4, "N": 12.4}}, "structure": {"cell": {"a": 9.32, "b": 5.384, "c": 13.328, "beta": 103.67}, "sites": [["Sc", "8f", 0.0474, 0.0808, 0.9006], ["Ti", "8f", 0.1119, 0.4135, 0.084], ["Ti", "8f", 0.2232, 0.4186, 0.416], ["Ge", "4e", 0, 0.5325, 0.25], ["Ge", "8f", 0.1917, 0.107, 0.2508], ["N", "4c", 0.25, 0.25, 0], ["N", "8f", 0.0845, 0.2531, 0.5]], "relaxed_in": "r²SCAN", "starting_structure": "a calculated one from the Open Quantum Materials Database"}, "ground_state": {"method": "r²SCAN", "program": "our DFT code", "energy_above_hull_meV_per_atom": 54, "magnetic_order": "none"}, "run_times": {"this_property": ["Our DFT code, r²SCAN single point with Bader charges (24 atoms, 300 k-points): 35 s on 16 vCPUs (Intel Xeon)."]}}